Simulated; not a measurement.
{"formula": "AgCl", "space_group": "Fm-3m", "property": "the bulk modulus, at the volume where the RPA's energy is least", "method": {"name": "the RPA on the bulk modulus, starting from the crystal as relaxed in r²SCAN", "program": "VASP 6.6.1; our DFT code", "by_quantity": ["bulk modulus: RPA"], "in_general": "Exact exchange plus correlation in the random-phase approximation (RPA), on r²SCAN's orbitals, at five volumes, without vibrations. The ground state's own method gives the curve's shape. Against measurements listed by Goldzak et al. (2022) and Levämäki et al. (2014), it missed on average by 2% for seven simple insulators, 4% for ten nonmagnetic transition metals and 7% for five soft metals. r²SCAN missed by 3, 8 and 6%. VASP gives the exchange and correlation energies, or our DFT code for a soft metal, and in a check the other repeats them. Our own scripts choose the cells, combine and extrapolate the runs, and fit the curve.", "caveats": ["The error is judged from the energies' scatter and their changes with the settings, and from the error of the volume, on which a modulus depends steeply. It leaves out the RPA's own error."]}, "notes": ["VASP calculated the energy by the RPA, with exact exchange, on r²SCAN's orbitals, at 17.45, 19.29, 21.32, 23.56 and 26.03 Å³ per atom.", "The error is judged from the energies' scatter and their changes with the settings, and from the error of the volume, on which a modulus depends steeply. It leaves out the RPA's own error. The calculations went as far as 125 k-points."], "values": {"bulk_modulus_by_the_RPA_in_GPa": 51}, "structure": {"cell": {"a": 5.545}, "sites": [["Ag", "4a", 0, 0, 0], ["Cl", "4b", 0.5, 0.5, 0.5]], "relaxed_in": "r²SCAN", "starting_structure": "a measured one from the Crystallography Open Database"}, "notes_on_the_results": {"notes": ["Bulk modulus by the RPA: 51 ± 4 GPa, at zero pressure and without vibrations. That is at 21.13 Å³ per atom, where its energy is least.", "From the same cells r²SCAN gives 50 GPa, at its own 21.32 Å³ per atom. The two methods' own moduli differ by no more than the error, so this doesn't settle which is the larger.", "At those volumes the RPA's energy lies 151, 31, 0, 38 and 118 meV per atom above the lowest of them, and r²SCAN's figures are 166, 37, 0, 30 and 109.", "r²SCAN's curve is scaled and tilted to fit the RPA's energies, which scatter about it by 1.4 meV per atom. The symmetry is kept, so nothing here tests whether the crystal is stable."], "on_the_method": {"uncertainty_of_the_calculation": {"bulk modulus": "3.8 GPa"}}}, "run_times": {"this_calculation": ["Our DFT code, r²SCAN relaxation in a fixed cell, 5 runs (2 atoms, 1,024 k-points, 1 step): 1 to 8 s each on 4 vCPUs, summing to 19 s."]}}